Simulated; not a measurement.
{"formula": "Ag2SiS3", "space_group": "P2_1/c", "property": "core-level binding energy in X-ray photoemission", "of": {"line": "S 2p3/2"}, "method": {"name": "HSE06 without the valence electrons' spin–orbit coupling, with a core electron taken out of one atom in a supercell of 48 atoms, and the valence electrons relaxed (ΔSCF)", "program": "dft", "known_error": "In our tests without moments, this calculation in HSE06 missed 25 measured lines of B to Ti by 0.45 eV on average, mostly on the low side."}, "notes": ["The hole leaves the supercell charged. The DFT code adds 0.34 eV for its periodic images, with the electrons' permittivity of 5.6 to 5.9 that it gives in r²SCAN.", "Counted from the valence band's top, an energy tells as much of that top as of the atom's charge, and a spectrum that is counted from the Fermi level would lie higher.", "The sites of S are numbered as the structure lists them, and a value without a site is the mean over its atoms.", "The energies are the calculation's own, with no measured line to set their scale. In the supercell, the DFT code's search for a lower state of the electrons was off. Satellites, vibrations and surfaces are left out.", "The remaining notes are on the crystal's structure and ground state.", "r²SCAN puts Cu's and Ag's filled d levels too high, so such a compound's gap is typically 0.6 to 1.1 eV too narrow, and can close."], "caution": "The crystal's structure or ground state is in some doubt; see the notes after the results.", "values": {"binding_energy_from_the_valence_band_top_eV": 160.86, "binding_energy_from_the_valence_band_top_by_site_eV": {"S1": 160.68, "S2": 161.27, "S3": 160.63}, "counted_from": "the valence band's top"}, "structure": {"cell": {"a": 6.642, "b": 6.657, "c": 13.241, "beta": 118.19}, "sites": [["Ag", "4e", 0.0089, 0.1092, 0.3931], ["Ag", "4e", 0.2559, 0.5299, 0.7522], ["Si", "4e", 0.3447, 0.6547, 0.4995], ["S", "4e", 0.0589, 0.7499, 0.3485], ["S", "4e", 0.3478, 0.1705, 0.0199], ["S", "4e", 0.391, 0.7035, 0.1501]], "relaxed_in": "r²SCAN", "starting_structure": "a calculated one from the Materials Project"}, "ground_state": {"method": "r²SCAN", "program": "dft", "energy_above_hull_meV_per_atom": 3, "magnetic_order": "none"}, "notes_on_the_results": {"notes": ["The same calculation in plain r²SCAN gives a mean of 163.37 eV. Part of that difference is the core's own, and alike in all of the element's crystals.", "The remaining notes are on the crystal's structure and ground state.", "Learned potentials relaxed some other structures of this formula and put them higher, and DFT didn't calculate them, so one may still be lower."]}, "run_times": {"this_property": ["HSE06 single point (24 atoms, 16 k-points): 2.1 min on 16 vCPUs (AMD EPYC).", "r²SCAN DFPT permittivity and Born charges with their ground state (24 atoms, 36 k-points, 256-point k-mesh for the field's response in a reduced basis): 7.1 min on 16 vCPUs (AMD EPYC).", "pydefect, image-charge correction: 2 s on 4 vCPUs (Intel Xeon).", "HSE06 ΔSCF core-level binding energy from a ground state and a spin-polarised core-hole run, 3 runs (48 atoms, 8 k-points): 30 to 40 min each on 32 vCPUs, summing to 1.7 h.", "r²SCAN single point (24 atoms, 16 k-points): 9 s on 4 vCPUs (AMD EPYC).", "r²SCAN ΔSCF core-level binding energy from a ground state and a spin-polarised core-hole run, 3 runs (48 atoms, 8 k-points): 79 to 80 s each on 16 vCPUs (AMD EPYC), summing to 4.0 min.", "Together these used 59 vCPU-hours."]}}